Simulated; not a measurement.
{"formula": "La2Bi", "space_group": "I4/mmm", "property": "shifts of the vibrations at Γ with pressure", "method": {"name": "harmonic modes at Γ, from force constants by displacements in r²SCAN+rVV10, in cells with 2% less and more volume, with the shape and atoms relaxed, in the same magnetic order", "program": "The DFT code, with our own scripts for the modes and their slopes", "known_error": "In our only test on a metal, Sb, the slope was nearly twice the measured one, while in 14 insulators without moments, half of 62 measured slopes, all under 10 cm⁻¹ per GPa, were met within 0.4."}, "notes": ["A Grüneisen parameter is −d ln ν/d ln V, and a slope is that times the frequency over the bulk modulus, both at zero pressure and 0 K.", "In our tests, two codes' Grüneisen parameters differed by up to 0.15 for lines above 170 cm⁻¹, and mostly by up to 0.4 for those from 90 to 150, and none under 90 was compared. For a line near 90 cm⁻¹ that pressure softens fast, they were −5.9 and −4.4.", "In our tests on 20 non-magnetic metals in r²SCAN, 1.5 times the k-points along each axis changed the highest line's Grüneisen parameter by 3% or less in 18, and by 10 and 14% in the other two.", "The k-points can move a metal's low modes far: in our tests a denser mesh raised one by half in one metal, and made a large imaginary one real in another.", "The vibrations are calculated without spin–orbit coupling, which can shift them with such heavy atoms."], "caution": "Some of these results are doubtful; see the notes after them.", "values": {"highest_mode_slope_cm-1_per_GPa": 5.1, "highest_mode_gruneisen_parameter": 2.2, "least_gruneisen_parameter_of_modes_from_50_cm-1": -0.3, "modes": [{"frequency_cm-1": 50, "symmetry": "Eg", "allowed_in": "Raman", "gruneisen_parameter": 0.6, "slope_cm-1_per_GPa": 0.7, "kinetic_energy_and_motion": "Bi 68%, La 32%"}, {"frequency_cm-1": 71, "symmetry": "Eu", "allowed_in": "infrared", "gruneisen_parameter": -0.3, "slope_cm-1_per_GPa": -0.4, "kinetic_energy_and_motion": "La 88%"}, {"frequency_cm-1": 77, "symmetry": "A1g", "allowed_in": "Raman", "gruneisen_parameter": 1.3, "slope_cm-1_per_GPa": 2.0, "kinetic_energy_and_motion": "Bi 70%, La 30%"}, {"frequency_cm-1": 78, "symmetry": "B2u", "allowed_in": "neither Raman nor infrared", "gruneisen_parameter": 0.5, "slope_cm-1_per_GPa": 0.8, "kinetic_energy_and_motion": "La 100%"}, {"frequency_cm-1": 86, "symmetry": "Eu", "allowed_in": "infrared", "gruneisen_parameter": 1.5, "slope_cm-1_per_GPa": 2.5, "kinetic_energy_and_motion": "La 99%"}, {"frequency_cm-1": 101, "symmetry": "A2u", "allowed_in": "infrared", "gruneisen_parameter": 1.4, "slope_cm-1_per_GPa": 2.9, "kinetic_energy_and_motion": "La 93%"}, {"frequency_cm-1": 103, "symmetry": "A1g", "allowed_in": "Raman", "gruneisen_parameter": 1.6, "slope_cm-1_per_GPa": 3.4, "kinetic_energy_and_motion": "La 70%, Bi 30%"}, {"frequency_cm-1": 110, "symmetry": "Eu", "allowed_in": "infrared", "gruneisen_parameter": 1.9, "slope_cm-1_per_GPa": 4.2, "kinetic_energy_and_motion": "La 56%, Bi 44%; stretches La–Bi"}, {"frequency_cm-1": 113, "symmetry": "A2u", "allowed_in": "infrared", "gruneisen_parameter": 1.9, "slope_cm-1_per_GPa": 4.3, "kinetic_energy_and_motion": "Bi 50%, La 50%; stretches La–Bi"}, {"frequency_cm-1": 115, "symmetry": "Eg", "allowed_in": "Raman", "gruneisen_parameter": 2.2, "slope_cm-1_per_GPa": 5.1, "kinetic_energy_and_motion": "La 68%, Bi 32%; stretches La–Bi"}], "bulk_modulus_GPa": 49, "percent_change_of_axes_for_1_percent_of_volume": {"a": 0.4, "c": 0.19}}, "structure": {"cell": {"a": 4.661, "c": 18.698}, "sites": [["La", "4c", 0, 0.5, 0], ["La", "4e", 0, 0, 0.1815], ["Bi", "4e", 0, 0, 0.3636]], "relaxed_in": "r²SCAN+rVV10", "starting_structure": "a calculated one from the Materials Project"}, "ground_state": {"method": "r²SCAN+rVV10", "program": "dft", "energy_above_hull_meV_per_atom": 0, "magnetic_order": "ferromagnetic"}, "notes_on_the_results": {"notes": ["If it's really a metal, free electrons largely hide the infrared lines.", "A separate calculation of its harmonic spectrum, by frozen waves, found no imaginary mode at its own wavevectors.", "The remaining notes are on the crystal's structure and ground state.", "DFT often gives a metal weak moments that the real one lacks, so this one's may not be real."]}, "run_times": {"this_property": ["r²SCAN+rVV10 relaxation in a fixed cell, 7 runs (6 atoms, 512 k-points, spin-polarised): from 14 s (1 step) to 28 s (3 steps) on 16 vCPUs (AMD EPYC), summing to 2.4 min.", "r²SCAN+rVV10 finite-difference Γ-point phonons with their ground state, 3 runs (6 atoms, 512 k-points, spin-polarised): 6.8 to 7.6 min each on 16 vCPUs (AMD EPYC), summing to 22 min.", "Together these used 6.5 vCPU-hours."]}}